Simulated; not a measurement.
{"formula": "Na2HoIO6", "space_group": "P2_1/c", "property": "band gap", "method": {"name": "HSE06, without phonons or spin–orbit coupling, but for the values that name the coupling", "program": "our DFT code", "known_error": "In our tests on crystals other than halides to which it gave 4 to 6 eV, HSE06 missed 14 measured band gaps by 0.4 eV on average, nearly always too narrow, and 28 edges of absorption by as much, either way."}, "notes": ["Real 4f levels can lie within the gap, and absorb light below it.", "Coordinates of k are in the reciprocal axes of the conventional cell.", "The remaining notes are on the crystal's structure and ground state.", "Ho is calculated as trivalent, with its 4f electrons held in the core, so their moment and levels are left out. Its PAW file is pslibrary's, regenerated with an added f projector that was set by agreement with VASP.", "The ground state's values with spin–orbit coupling are our DFT code's without it, plus the changes that VASP finds in r²SCAN, since our DFT code can't add it with our PAW files that hold 4f electrons in the core."], "structure": {"cell": {"a": 5.557, "b": 5.66, "c": 9.674, "beta": 124.91}, "sites": [["Na", "4e", 0.258, 0.0372, 0.7495], ["Ho", "2a", 0, 0, 0], ["I", "2d", 0.5, 0, 0.5], ["O", "4e", 0.1848, 0.027, 0.2726], ["O", "4e", 0.2712, 0.6866, 0.0431], ["O", "4e", 0.3679, 0.2281, 0.0485]], "relaxed_in": "r²SCAN", "starting_structure": "a calculated one from the Alexandria database"}, "values": {"band_gap_eV": 4.67, "gap_type": "direct", "valence_top_at": "Γ", "conduction_bottom_at": "Γ", "least_direct_gap_eV": 4.67, "band_gap_with_spin_orbit_eV": 4.66, "least_direct_gap_with_spin_orbit_eV": 4.67}, "ground_state": {"method": "r²SCAN", "program": "our DFT code", "energy_above_hull_meV_per_atom": 0, "band_gap_eV": 3.49, "band_gap_with_spin_orbit_eV": 3.48, "magnetic_order_without_4f_moments": "none"}, "notes_on_the_results": {"notes": ["The valence bands are as high at the zone-boundary point k = (0.5, 0, 0), to within 0.01 eV.", "The gap with spin–orbit coupling is HSE06's, less the 0.01 eV that the coupling takes from the gap in VASP's r²SCAN on this structure. That is only an estimate. The least direct gap with it is estimated in the same way. The coupling can't be added in our DFT code, since our PAW files with 4f electrons in the core are only scalar-relativistic."]}, "run_times": {"this_property": ["Our DFT code, HSE06 single point with band energies (20 atoms, 24 k-points, bands at 4 k-points): 90 s on 16 vCPUs (Intel Xeon)."]}}